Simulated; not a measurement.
{"formula": "Y5Sb4Se", "space_group": "I4/mmm", "property": "optical response and colour of a metal", "method": {"name": "r²SCAN+rVV10", "program": "dft", "known_error": "In our tests on 21 metals, its reflectance near 633 nm missed the measured one by 4 percentage points in the median, but by 19 to 28 in copper, TiN and AuAl₂, and in an earlier test by 38 in VN."}, "notes": ["The spectrum is that of independent particles, without local fields or spin–orbit coupling. The free electrons' damping isn't calculated, but taken as 0.1 eV. The transitions between bands are smeared by 0.1 eV, and their lifetimes, which would smooth peaks and dips, are left out.", "A reflectance is a flat surface's at normal incidence, and the colour is that of its mirror reflection in daylight. They and ε are means over polarisations. The film is free-standing and has that mean ε, and the sunlight is AM1.5G. The sphere is far smaller than the wavelength, and a value for a range is a mean over photon energy.", "The lowest plasmon is taken as the first energy at which ε₁ rises through zero with an ε₂ under 2, or under 5 if that zero is sharp. The strongest peak of energy loss can lie far higher. Over 8 eV ε₁ often grazes zero, so the plasmon can be many eV wide, and another zero could have counted. Its energy hasn't been tested against measurement."], "values": {"unscreened_plasma_energy_of_free_electrons_eV": 3.1, "least_unscreened_plasma_energy_over_polarisations_eV": 2.91, "polarisation_of_plasmon_and_onset": "none, as they are those of the mean ε", "lowest_plasmon_eV": 15.14, "interband_onset_eV": null, "reflectance_percent": {"450 nm": 37, "550 nm": 37, "633 nm": 38, "650 nm": 37}, "permittivity_at_633_nm": {"ε1": 9.2, "ε2": 11}, "interband_ε2": {"0.5 eV": 2.1, "0.75 eV": 2.7, "1 eV": 4.2, "1.25 eV": 7.8, "1.5 eV": 7.9, "2 eV": 11, "3 eV": 9.8, "5 eV": 10}, "colour_CIELAB": {"L*": 68, "a*": 0, "b*": 1, "C*": 1}, "sunlight_absorbed_by_an_opaque_piece_percent": 63, "daylight_through_a_10_nm_film_percent": 37, "width_of_hyperbolic_range_eV": 0.0, "absorption_of_a_small_sphere_in_water_um2_per_um3": {"400 to 700 nm": 13, "700 to 1350 nm": 5.4}, "mean_interband_ε2_from_800_to_2500_nm": 5.0}, "structure": {"cell": {"a": 4.32, "c": 30.469}, "sites": [["Y", "2a", 0, 0, 0], ["Y", "4e", 0, 0, 0.2003], ["Y", "4e", 0, 0, 0.4025], ["Sb", "4e", 0, 0, 0.0983], ["Sb", "4e", 0, 0, 0.3016], ["Se", "2b", 0, 0, 0.5]], "relaxed_in": "r²SCAN+rVV10", "starting_structure": "a calculated one from the Alexandria database"}, "ground_state": {"method": "r²SCAN+rVV10", "program": "dft", "energy_above_hull_meV_per_atom": 15, "magnetic_order": "none"}, "notes_on_the_results": {"notes": ["The free electrons' plasma energy is 3.10 eV (3.2 across c and 2.9 along c). The mean ε₁ first rises through zero at 0.82 eV, but with an ε₂ of 4.6 that is too damped to count as a plasmon. With such a loss a zero counts only if its width is under a fifth of its energy, and this one's width is 0.23 eV, which depends on the assumed damping. The lowest zero that is sharp, or has little loss, is the plasmon at 15.14 eV. By axis, the lowest plasmons are: 0.80 eV across c and none under 8 eV (a zero at 0.87 eV is too damped) along c.", "Up to 8 eV, the mean ε₂ of the transitions between bands has local peaks of 11 at 2.5 eV and 7.3 at 7.0 eV. It is already over 1 at 0.3 eV, the lowest energy that is looked at, so no onset is given. A clear window, in which it stays under 1 just above the plasmon, is looked for only where the plasmon lies under 5 eV.", "Between 0.5 and 5 eV, a small sphere of it in water absorbs with its most prominent peak at 0.74 eV, where its cross-section for each volume is 17 μm² per μm³ and ε is −3.2 + 3.8i for the polarisation that absorbs most. By 5 eV that cross-section has risen further, to 45. The sphere's plasmon needs ε₁ near −3.5 and a small ε₂.", "From 6.48 eV to 6.63 eV, ε₁ is negative for one polarisation and positive for another, and that is the widest of several such stretches. But to count as hyperbolic it has to be larger in size than ε₂ in both, and no such range is 0.05 eV wide. Within that stretch it comes nearest at 6.56 eV, where ε is −0.42 + 6.3i across c and 0.43 + 6.4i along c.", "The remaining notes are on the crystal's structure and ground state.", "Another structure of this formula, one from Alexandria in space group Immm, lies 11 meV per atom below the crystal."]}, "run_times": {"this_property": ["r²SCAN+rVV10 single point with independent-particle optics (10 atoms, 200 k-points, 171 bands, k·p interpolation between the k-points): 2.5 min on 4 vCPUs (Intel Xeon)."]}}